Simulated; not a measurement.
{"formula": "MgAl4O7", "space_group": "C2/c", "property": "surface energy and band edges", "of": {"face": "(1 1 0)", "termination": "O, with Al at 0.27 Å beneath it as cut"}, "method": {"name": "r²SCAN on a slab, with HSE06 for the band edges that are marked so", "program": "dft", "known_error": "In our tests on ten faces, ionisation energies were on average 0.4 eV off in HSE06 and 0.8 in r²SCAN, and up to 1.1 and 1.7 too low (MgO), and seven faces' affinities 0.3 and 0.4 eV off on average, and up to 0.9 and 1.2; the surface energy is untested."}, "notes": ["The cut parts groups that share a corner in the crystal, and leaves the bridging O on only one of them. Such a face may bond again in a way that wasn't found, and lie much lower.", "The band edges are the crystal's own, and leave out the face's states in the gap.", "The cut breaks 5.2 Al–O (1.75 Å) and 5.2 Mg–O (2.02 Å) bonds per nm², for the two new faces together.", "The slab is bare and stoichiometric. A learned potential (PET-OMat) chose its cut and starting positions, from which r²SCAN relaxed it, with its middle held. A reconstruction may have been missed.", "The remaining notes are on the crystal's structure and ground state.", "The gap in r²SCAN is typically 20 to 30% too narrow, by our tests."], "structure": {"cell": {"a": 12.331, "b": 8.648, "c": 5.273, "beta": 105.94}, "sites": [["Mg", "4e", 0, 0.2132, 0.25], ["Al", "8f", 0.1203, 0.4377, 0.7106], ["Al", "8f", 0.1509, 0.0832, 0.8284], ["O", "4e", 0, 0.4599, 0.25], ["O", "8f", 0.1067, 0.2442, 0.6259], ["O", "8f", 0.1078, 0.0786, 0.12], ["O", "8f", 0.1988, 0.4428, 0.0522]], "relaxed_in": "r²SCAN", "starting_structure": "a guess, made by putting other elements into another crystal's structure, and relaxing or resizing it with learned potentials", "slab": {"atoms": 72, "thickness_A": 21.0, "surface_cell": {"a": 5.27, "b": 7.53, "gamma": 77.0}}}, "values": {"surface_energy_J_per_m2": 1.77, "ionisation_energy_eV": 7.18, "electron_affinity_eV": 2.06, "ionisation_energy_hse06_eV": 7.98, "electron_affinity_hse06_eV": 1.8, "gap_at_face_eV": 3.51, "filled_surface_states_above_valence_top_eV": 0.8, "empty_surface_states_below_conduction_bottom_eV": 0.81, "tensile_surface_stress_averaged_over_directions_N_per_m": -0.2, "outer_atoms_move_out_from_slab_middle_A": {"O": 0.05}}, "ground_state": {"method": "r²SCAN", "program": "dft", "energy_above_hull_meV_per_atom": 54, "magnetic_order": "none"}, "run_times": {"this_property": ["The learned potential PET-OMat, first guess at the structure, which DFT may not use (24 atoms): 9 s on 4 vCPUs (AMD EPYC).", "The learned potential PET-OMat, screening and relaxations of candidate slabs, 4 runs: from 93 s (at most 128 atoms, 1 face) to 7.2 min (at most 128 atoms, 14 faces) on 16 vCPUs (Intel Xeon), summing to 15 min.", "r²SCAN relaxation in a fixed cell, 6 runs (cell with vacuum): from 17 s (72 atoms, 9 k-points, 5 steps) to 27 s (96 atoms, 9 k-points, 6 steps) on 16 vCPUs (AMD EPYC), summing to 2.2 min.", "r²SCAN single point, 8 runs (cell with vacuum): from 12 s (48 atoms, 6 k-points) to 35 s (96 atoms, 9 k-points) on 16 vCPUs (AMD EPYC), summing to 2.5 min.", "r²SCAN single point, 4 runs: from 11 s (24 atoms, 45 k-points) to 24 s (48 atoms, 6 k-points, cell with vacuum) on 4 vCPUs (AMD EPYC), summing to 64 s.", "r²SCAN single point with band energies, 3 runs (cell with vacuum): from 40 s (72 atoms, 12 k-points, bands at 29 k-points) to 62 s (96 atoms, 9 k-points, bands at 20 k-points) on 16 vCPUs (AMD EPYC), summing to 2.4 min.", "r²SCAN single point with band energies, 2 runs (24 atoms, bands at 1 k-point): 9 s (30 k-points) and 11 s (36 k-points) on 4 vCPUs (AMD EPYC).", "HSE06 single point with band energies (24 atoms, 30 k-points, bands at 1 k-point): 19 s on 16 vCPUs (AMD EPYC).", "HSE06 single point, 3 runs (cell with vacuum): from 4.3 min (48 atoms, 6 k-points) to 20 min (72 atoms, 4 k-points) on 16 vCPUs (AMD EPYC), summing to 29 min.", "Together these used 14 vCPU-hours.", "These runs were for 3 cuts of its faces together."]}}